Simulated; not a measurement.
{"formula": "NaFe(SO4)F", "space_group": "C2/c", "property": "effective masses", "method": {"name": "r²SCAN+U without spin–orbit coupling or phonons, as the bare bands' conductivity masses, averaged over each edge's carriers at 300 K", "program": "The DFT code and BoltzTraP2 26.3.1"}, "notes": ["A carrier's mass is the harmonic mean over directions.", "The distance to the next band is the least at one k-point, among the states within 0.1 eV of the edge.", "The moments are held in their order, which a real crystal may have lost at 300 K. Another order, even of nearly the same energy, can halve or double a heavy mass.", "Values are capped at 50 mₑ. A heavier mass is only rough, and the interpolation's noise can make it far too light.", "These masses can depend strongly on the U, and with the same U two codes differed by a quarter in one of our tests. Real carriers in such a crystal may hop as small polarons, which are left out.", "The remaining notes are on the crystal's structure and ground state.", "In our tests on oxides, the gap in r²SCAN with a U missed measured ones by 0.5 eV on average, and was about as often too wide as too narrow.", "r²SCAN+U can choose the wrong magnetic order, or give one to a crystal that really has none."], "caution": "Some of these results are doubtful; see the notes after them.", "structure": {"cell": {"a": 6.647, "b": 8.715, "c": 7.199, "beta": 113.37}, "sites": [["Na", "4e", 0, 0.3388, 0.25], ["Fe", "4a", 0, 0, 0], ["S", "4e", 0, 0.6814, 0.25], ["O", "8f", 0.1108, 0.2209, 0.6497], ["O", "8f", 0.1615, 0.4191, 0.9032], ["F", "4e", 0, 0.0881, 0.25]], "relaxed_in": "r²SCAN+U (U = 2.5 eV on Fe)", "starting_structure": "a calculated one from the Materials Project"}, "values": {"electron_mass_mₑ": "over 50", "electron_masses_by_direction_mₑ": {"along b": "over 50", "at 5° from the normal to the bc plane": "over 50", "at 5° from c": "over 50"}, "electron_density_of_states_mass_mₑ": 22, "effective_density_of_conduction_states_at_300_K_per_cm3": 2.6e+21, "distance_to_the_next_conduction_band_of_its_spin_eV": 0.0, "hole_mass_mₑ": "over 50", "hole_masses_by_direction_mₑ": {"at 4° from the normal to the bc plane": "over 50", "along b": "over 50", "at 4° from c": "over 50"}, "hole_density_of_states_mass_mₑ": 43, "effective_density_of_valence_states_at_300_K_per_cm3": 7.1e+21, "distance_to_the_next_valence_band_of_its_spin_eV": 0.0}, "ground_state": {"method": "r²SCAN+U", "program": "dft", "energy_above_hull_meV_per_atom": 0, "magnetic_order": "antiferromagnetic"}, "notes_on_the_results": {"notes": ["Electrons: 70 mₑ along b, 98 at 5° from the normal to the bc plane and 130 at 5° from c, with a harmonic mean of 93. Their density-of-states mass, with all bands and valleys, is 22.1 mₑ. At the edge's own wavevector, the next band of its spin lies 0.06 eV higher. Among the states within 0.1 eV of the edge, that vertical distance falls to zero.", "Holes: 450 mₑ at 4° from the normal to the bc plane, 840 along b and 2100 at 4° from c, with a harmonic mean of 770. Their density-of-states mass, with all bands and valleys, is 43.1 mₑ. At the edge's own wavevector, the next band of its spin lies 0.01 eV lower. Among the states within 0.1 eV of the edge, that vertical distance falls to zero.", "The magnetic cell is twice as large as the crystal's primitive cell. That folds the bands, so the next band can be the same one, brought from another wavevector."], "on_the_method": {"known_error": "We have no test on magnets or on bands as narrow as its electrons' and holes', whose masses depend strongly on the functional and the U, and whose real carriers often hop as small polarons."}}, "run_times": {"this_property": ["r²SCAN+U single point with band energies, 4 runs (32 atoms, 120 k-points, spin-polarised): from 44 s (bands at 45 k-points) to 3.4 min (bands at 320 k-points) on 16 vCPUs (AMD EPYC), summing to 7.6 min.", "BoltzTraP2, band interpolation and Boltzmann transport (32 atoms, 14 bands, 55 irreducible k-points): 5 s on 4 vCPUs (AMD EPYC).", "Together these used 2.0 vCPU-hours."]}}